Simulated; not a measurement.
{"formula": "K3NaSn2O6", "space_group": "C2/m", "property": "spin–orbit splittings at the band edges", "method": {"name": "r²SCAN with spin–orbit coupling", "program": "dft", "known_error": "In our tests on 11 semiconductors with no atom heavier than tellurium, r²SCAN's split-off energies were typically 5% under the measured ones (in Carrier and Wei, arXiv:cond-mat/0403409), while its gaps are usually too narrow, and its spin splittings have had only one test against measurement (Sakano et al., arXiv:1205.3005)."}, "notes": ["The bands, and so the gap, were made self-consistent with spin–orbit coupling, with no atom moved.", "The crystal has an inversion, which with time reversal keeps every level twofold, so no band's spins are split.", "Coordinates of k are in the reciprocal axes of the conventional cell.", "The remaining notes are on the crystal's structure and ground state.", "The gap in r²SCAN is typically 20 to 30% too narrow, by our tests."], "structure": {"cell": {"a": 5.656, "b": 9.799, "c": 6.407, "beta": 107.14}, "sites": [["K", "2a", 0, 0, 0], ["K", "4g", 0, 0.3442, 0], ["Na", "2d", 0, 0.5, 0.5], ["Sn", "4h", 0, 0.167, 0.5], ["O", "4i", 0.1916, 0, 0.6829], ["O", "8j", 0.2488, 0.3138, 0.6868]], "relaxed_in": "r²SCAN", "starting_structure": "a calculated one from the Open Quantum Materials Database"}, "values": {"r²SCAN_gap_without_the_coupling_eV": 3.35, "r²SCAN_gap_with_the_coupling_eV": 3.35, "valence_top_at": "near k = (0.25, 1, 0.25)", "conduction_bottom_at": "Γ", "valence_spin_splitting_meV": 0, "valence_spin_splitting_coefficient_α_eV_Å": 0, "conduction_spin_splitting_meV": 0, "conduction_spin_splitting_coefficient_α_eV_Å": 0}, "ground_state": {"method": "r²SCAN", "program": "dft", "energy_above_hull_meV_per_atom": 0, "magnetic_order": "none"}, "notes_on_the_results": {"notes": ["Without the coupling, neither edge is a threefold level that lies clear of the other bands, so no split-off energy is given."]}, "run_times": {"this_property": ["r²SCAN+SOC single point with band energies (12 atoms, 4×4×4 k-mesh, with a search for the band edges over many further k-points): 14 s on 16 vCPUs (Intel Xeon)."]}}